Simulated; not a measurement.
{"formula": "Sr2Mn(PO4)(P2O7)", "space_group": "P2_1/c", "property": "magnetic ordering temperature, exchange couplings and magnons", "method": {"name": "r²SCAN+U (U = 1.7 eV on Mn) fit to collinear orders' energies, with a classical Monte Carlo", "program": "The DFT code and UppASD 6.0.2", "known_error": "On oxides and fluorides with a U it was mostly too low, and came within a quarter of the measured ordering temperature for 7 of 9 in our first test but only 1 of 11 in a second, where it gave 0.1 to 2 times the measured one, and it was far too high for a ferromagnetic iodide."}, "notes": ["These values belong to the calculated collinear order, which may well not be the real one, and another order would have others.", "The couplings are from the energies of collinear orders, with the relaxed crystal held. 14 runs were made, in cells of up to 136 atoms. The k-meshes have 6 to 12 points.", "The model leaves out anisotropy, which can hold a collinear order against a small gain.", "The Curie–Weiss temperature is much rougher than an ordering temperature, and can have the wrong sign where couplings compete.", "A coupling's neighbours are the number of such pairs that an atom of its first site has, on average.", "With the same couplings, quantum spins S would have mean-field and Curie–Weiss temperatures (S + 1)/S times as large as these classical ones.", "With a U the couplings and magnons may still be too strong. Classical spins order too low, which can hide that in the temperature.", "The remaining notes are on the crystal's structure and ground state.", "In our tests on oxides, the gap in r²SCAN with a U missed measured ones by 0.5 eV on average, and was about as often too wide as too narrow.", "r²SCAN+U can choose the wrong magnetic order, or give one to a crystal that really has none."], "caution": "Some of these results are doubtful; see the notes after them.", "values": {"curie_temperature_K": null, "mean_field_temperature_K": null, "curie_weiss_temperature_K": 7.9, "model_keeps_the_order": false, "magnon_bandwidth_meV": null, "mean_spins_with_what_they_induce_μB": {"Mn": 4.0}, "chief_couplings": [{"pair": "Mn–Mn", "distance_Å": 5.17, "neighbours": 1, "J_meV": -0.06}, {"pair": "Mn–Mn", "distance_Å": 5.88, "neighbours": 2, "J_meV": 1.32}, {"pair": "Mn–Mn", "distance_Å": 6.67, "neighbours": 2, "J_meV": -0.27}]}, "structure": {"cell": {"a": 6.668, "b": 6.849, "c": 19.124, "beta": 99.29}, "sites": [["Sr", "4e", 0.1615, 0.0402, 0.2685], ["Sr", "4e", 0.185, 0.1423, 0.5724], ["Mn", "4e", 0.4592, 0.6315, 0.6235], ["P", "4e", 0.0569, 0.1374, 0.908], ["P", "4e", 0.3212, 0.6898, 0.4566], ["P", "4e", 0.3236, 0.5406, 0.2288], ["O", "4e", 0.0056, 0.1867, 0.449], ["O", "4e", 0.1297, 0.5209, 0.6246], ["O", "4e", 0.1876, 0.5012, 0.4687], ["O", "4e", 0.191, 0.6928, 0.255], ["O", "4e", 0.191, 0.6616, 0.9142], ["O", "4e", 0.1942, 0.1366, 0.7025], ["O", "4e", 0.2033, 0.1799, 0.8566], ["O", "4e", 0.4113, 0.7401, 0.0317], ["O", "4e", 0.4233, 0.6119, 0.1638], ["O", "4e", 0.4896, 0.5158, 0.7156], ["O", "4e", 0.4982, 0.6198, 0.4194]], "relaxed_in": "r²SCAN+U (U = 1.7 eV on Mn)", "starting_structure": "a measured one from the Crystallography Open Database"}, "ground_state": {"method": "r²SCAN+U", "program": "dft", "energy_above_hull_meV_per_atom": 0, "magnetic_order": "ferromagnetic", "kind_of_order_is_decided_in_this_method": false}, "notes_on_the_results": {"notes": ["They are fitted to E = −Σ J e·e over pairs of unit vectors, so a positive J favours parallel spins. There are 7 couplings, out to 8.7 Å, which take in those of longer bonds. Of the couplings, 4 are too small to tell from none, and taken as none. The fit misses the energies by 0.02 meV per spin, where those energies span 3.2 meV per spin. One of the orders lies 0.57 meV per spin below the calculated order.", "All of one atom's couplings add up to: Mn +2.05 meV.", "Cooled in UppASD, the model ends in another collinear order, 0.59 meV per spin below this order. That gain is 36.6% of the cooled state's energy. In that state the Mn–Mn pairs at 5.17 Å that are parallel in this order have a mean cosine of −1.00, and the Mn–Mn pairs at 6.67 Å that are parallel in this order have a mean cosine of −1.00.", "In a classical Monte Carlo (UppASD) the cooled state orders at 5.7 K, against 13 K in mean field. Since that state isn't the collinear order that was calculated, neither of its temperatures is given as a value.", "The remaining notes are on the crystal's structure and ground state.", "The magnetic order is undecided, since the lowest states are too close to rank with confidence.", "The gap depends on the order: in r²SCAN+U and on the same k-points, another state, with opposed spins and no net moment, has a gap that is 0.26 eV wider."]}, "run_times": {"this_property": ["r²SCAN+U single point, 14 runs (spin-polarised): from 24 s (68 atoms, 12 k-points) to 1.9 min (136 atoms, 6 k-points) on 16 vCPUs (AMD EPYC), summing to 14 min.", "UppASD, classical Heisenberg Monte Carlo temperature scan with the model's ground state (4 spins and 10 couplings per cell, supercells of some thousands of spins): 35 s on 16 vCPUs (AMD EPYC).", "Together these used 4.0 vCPU-hours."]}}